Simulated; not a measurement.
{"material": "amorphous SiO₂/largely crystalline HfO₂ with an oxide layer of 50% Ga and 50% Nb", "family": "dipole layers between amorphous silica and largely crystalline hafnia", "design": {"dopant": "Ga", "codopant": "Nb", "share": 50}, "added_cations_1e14_per_cm2": {"Ga": 3.63, "Nb": 3.63}, "method": "Learned potentials made this structure. NEP89 quenched the two films, and PET-MAD relaxed them, and then, with every mass set to 25 u, melted the middle of the stack at 5000 K, held it at 3200 K for 4.5 ps, cooled it to 1400 K in 9 ps and then to 100 K, and relaxed it. r²SCAN at 500 eV (PAW, Γ point, dipole correction) then relaxed it for up to 12 steps, towards 0.12 eV/Å. Atoms tagged 0 stayed where the potentials put them, and those tagged 2 moved as one body. The undoped stacks' and crystalline oxides' values were calculated beforehand in the DFT code, with the same PAW files. A threshold shift is the vacuum step of a blank, which is the same stack with a layer of HfO₂, less this stack's.", "check_against_measurements": "This method missed its check: for six elements, differences between mean shifts were 0.32 V off, where 0.25 was allowed and predicting no change gives 0.44. That supports a large change's direction, and not its size. The other quantities are unchecked. No measured shift was compared for Ga. No measured shift was compared for Nb.", "limits": "There is no silicon channel, gate metal or fixed charge, and the layer was put at the interface by hand. The potentials have no explicit long-range electrostatics. PET-MAD's energies favour large dipoles more than r²SCAN's do, so it probably exaggerates differences between layers. The slab's free faces can set its gap. The melt's height is fixed by an assumed volume for each oxide, which the added thickness mostly repeats.", "note": "This is one small glass. Its step scatters from glass to glass by 0.6 to 1.2 V, depending on the layer, so only the mean of many is a prediction. A state's shares are as the DFT code divides it among the atoms, and another division would give other shares.", "zero_of_the_shifts": "The blank only adds HfO₂ to HfO₂, which should shift nothing, yet its vacuum step lies 0.26 ± 0.05 V from that of the stack with no layer, for an unknown cause. So the zero of these shifts is unsure by about that much, and those from the blank were mostly more negative than the measured ones. This layer's mean shift is negative from the blank and positive from the stack with no layer, so the calculation doesn't show which way it moves a threshold.", "threshold_shift_of_all_cells_V": {"mean": -0.053, "standard_error": 0.07, "cells": 127, "mean_from_the_stack_with_no_layer": 0.209}, "r2SCAN": {"vacuum_step_hafnia_less_silica_eV": -2.004, "slab_gap_eV": 3.309, "highest_filled_state_shares": {"O": 0.93, "Si": 0.01, "Hf": 0.06, "Nb": 0.0, "Ga": 0.0}, "lowest_empty_state_shares": {"O": 0.35, "Si": 0.02, "Hf": 0.0, "Nb": 0.62, "Ga": 0.01}, "threshold_shift_V": 0.324, "largest_force_left_eV_per_angstrom": 0.077, "dopants": {"Ga": {"effective_coordination_number": 4.12, "oxygen_bond_angstrom": 1.866, "share_of_its_oxygens_on_Si": 0.59, "share_of_its_oxygens_on_Hf": 0.29}, "Nb": {"effective_coordination_number": 3.95, "oxygen_bond_angstrom": 1.873, "share_of_its_oxygens_on_Si": 0.47, "share_of_its_oxygens_on_Hf": 0.35}}, "Si_O_Si_bridges": 38, "oxygens_on_one_Si": 20, "O_O_bonds": 0}, "structure_from_the_learned_potentials": {"cell_angstrom": [10.5, 10.5, 29.0], "elements": "O O Si O O Si O Si Si O O O Si O O O O O O O O O O Si O O O O O Si Si O Si Si O O O O Si O O O O Si Si O Si Si Si O O Si Si O Si O O O Si O O O Si O Si O O Si O O O Si O O Hf O O O Hf O Hf O O O O O O Hf O O Hf O O O O O Hf O Hf O Hf O Hf O Hf Hf O Hf Hf Hf O Hf O O Hf O O Hf O Hf O Hf O O O O O O O O Hf Hf O Hf O O O O Hf O Hf O O O O Nb O Ga O Ga O Nb O Nb O O O O O O Nb Ga O O Ga O O O", "tags": "101110010000011110111100011001100101111000100010100000101101001000011010121221211211122112111121122211222212222121212122112212211112111222211212111111111111111111111111", "positions_angstrom": [[7.059, 8.247, 11.506], [4.267, 9.809, 8.645], [6.546, 2.822, 14.104], [7.702, 5.494, 16.155], [10.116, 6.938, 16.162], [1.011, 0.326, 6.598], [6.202, 9.382, 6.725], [9.062, 1.86, 13.052], [4.406, 6.244, 7.066], [1.91, 1.123, 5.496], [3.037, 5.492, 7.457], [6.726, 3.792, 5.037], [10.164, 8.204, 6.485], [0.953, 6.54, 10.101], [0.038, 2.469, 12.856], [5.91, 4.184, 14.548], [8.388, 1.799, 11.561], [7.624, 4.59, 7.455], [2.207, 10.394, 10.374], [4.309, 4.437, 16.596], [6.054, 2.625, 12.51], [6.716, 1.619, 15.129], [8.337, 10.475, 7.715], [10.288, 6.881, 9.026], [7.386, 8.302, 8.764], [1.966, 3.986, 9.217], [8.493, 10.075, 10.308], [5.408, 3.419, 7.319], [9.9, 5.67, 8.02], [2.654, 9.945, 11.896], [5.195, 8.324, 15.084], [10.489, 1.35, 7.303], [3.357, 1.663, 6.023], [2.729, 4.232, 10.639], [8.288, 2.269, 6.383], [1.567, 4.224, 11.782], [3.296, 5.8, 10.731], [0.711, 1.834, 15.573], [8.024, 8.485, 10.242], [9.252, 4.658, 5.533], [2.946, 2.609, 7.304], [0.332, 9.541, 5.872], [3.668, 8.741, 14.727], [2.288, 4.052, 7.632], [7.985, 3.82, 6.065], [8.599, 2.178, 9.019], [7.88, 1.075, 10.159], [4.647, 9.438, 7.104], [2.71, 9.644, 9.049], [0.233, 6.815, 5.85], [1.908, 10.267, 7.822], [6.268, 4.406, 8.308], [8.918, 1.454, 7.622], [4.84, 5.424, 5.701], [10.253, 2.337, 16.73], [10.433, 8.205, 8.099], [2.666, 8.035, 9.202], [6.651, 3.994, 9.822], [7.622, 9.087, 7.378], [9.168, 7.335, 10.164], [4.16, 0.255, 6.251], [5.475, 5.844, 8.275], [0.158, 4.073, 12.486], [4.175, 7.852, 6.857], [10.364, 5.351, 6.488], [8.543, 8.26, 6.326], [1.026, 4.237, 6.631], [2.405, 7.159, 10.537], [4.112, 0.162, 12.071], [4.233, 2.712, 5.107], [6.286, 1.2, 10.152], [5.255, 3.833, 5.722], [8.516, 6.864, 13.858], [6.676, 0.745, 23.903], [6.834, 2.482, 19.885], [6.679, 4.244, 23.913], [1.425, 0.743, 23.903], [8.606, 9.099, 16.564], [2.72, 9.485, 23.534], [0.369, 9.598, 18.277], [6.958, 5.82, 19.838], [9.446, 2.492, 22.144], [5.628, 2.571, 18.305], [9.102, 1.21, 17.158], [5.583, 4.26, 20.321], [9.117, 7.744, 23.955], [6.724, 5.991, 21.951], [4.211, 4.172, 18.542], [3.063, 2.518, 18.263], [6.721, 9.494, 21.946], [1.783, 6.012, 19.893], [2.81, 0.573, 19.718], [5.929, 7.655, 20.167], [8.566, 6.366, 18.788], [6.725, 2.501, 21.949], [9.675, 3.872, 16.523], [9.751, 4.591, 18.522], [1.473, 5.989, 21.951], [2.723, 2.488, 23.537], [6.677, 7.746, 23.904], [6.68, 9.675, 19.753], [8.07, 4.017, 19.522], [7.972, 9.491, 23.53], [4.193, 9.487, 22.144], [0.059, 0.742, 22.43], [7.973, 2.49, 23.534], [1.606, 10.479, 12.979], [7.973, 5.991, 23.536], [2.721, 5.986, 23.539], [0.058, 7.741, 22.43], [3.866, 7.738, 23.961], [4.366, 0.934, 18.354], [3.871, 4.237, 23.963], [5.761, 5.834, 18.252], [5.307, 7.739, 22.433], [6.274, 9.493, 15.042], [4.195, 5.989, 22.15], [5.718, 5.559, 15.96], [1.424, 7.738, 23.906], [0.062, 4.242, 22.434], [0.36, 7.757, 20.252], [1.712, 9.336, 19.837], [9.117, 0.739, 23.954], [9.444, 9.493, 22.138], [2.6, 8.467, 17.779], [3.865, 0.733, 23.957], [1.475, 2.498, 21.95], [8.038, 0.915, 19.851], [0.298, 0.728, 20.284], [2.772, 4.156, 20.122], [4.39, 7.518, 18.602], [5.312, 4.241, 22.437], [0.262, 4.293, 20.268], [1.703, 2.415, 19.792], [6.591, 0.156, 17.661], [4.197, 2.491, 22.15], [1.471, 9.489, 21.947], [9.12, 4.24, 23.957], [5.306, 0.739, 22.431], [5.046, 7.567, 16.538], [9.757, 7.872, 18.008], [1.428, 4.241, 23.912], [0.901, 9.551, 15.486], [9.445, 5.991, 22.147], [5.508, 0.855, 20.305], [9.261, 5.75, 15.116], [9.178, 0.564, 13.988], [0.55, 0.466, 14.343], [8.46, 9.037, 19.142], [7.016, 7.113, 12.873], [6.786, 5.419, 12.155], [7.453, 3.924, 11.517], [0.007, 4.924, 13.842], [2.571, 9.366, 16.154], [0.342, 2.658, 18.258], [0.53, 6.096, 18.308], [8.15, 3.134, 13.63], [4.863, 9.455, 18.769], [2.608, 8.251, 11.768], [3.178, 5.936, 18.432], [7.546, 0.017, 16.12], [9.509, 0.274, 18.925], [3.472, 0.389, 16.604], [5.694, 7.046, 14.198], [4.864, 1.634, 11.295], [3.002, 7.751, 20.19], [9.306, 4.358, 11.522], [3.85, 3.104, 10.854]]}, "structure_after_r2SCAN": {"cell_angstrom": [10.5, 10.5, 29.0], "elements": "O O Si O O Si O Si Si O O O Si O O O O O O O O O O Si O O O O O Si Si O Si Si O O O O Si O O O O Si Si O Si Si Si O O Si Si O Si O O O Si O O O Si O Si O O Si O O O Si O O Hf O O O Hf O Hf O O O O O O Hf O O Hf O O O O O Hf O Hf O Hf O Hf O Hf Hf O Hf Hf Hf O Hf O O Hf O O Hf O Hf O Hf O O O O O O O O Hf Hf O Hf O O O O Hf O Hf O O O O Nb O Ga O Ga O Nb O Nb O O O O O O Nb Ga O O Ga O O O", "tags": "101110010000011110111100011001100101111000100010100000101101001000011010121221211211122112111121122211222212222121212122112212211112111222211212111111111111111111111111", "positions_angstrom": [[7.057, 8.267, 11.469], [4.267, 9.809, 8.645], [6.584, 2.859, 14.067], [7.801, 5.606, 16.05], [10.252, 7.028, 16.073], [1.011, 0.326, 6.598], [6.202, 9.382, 6.725], [9.094, 1.861, 13.049], [4.406, 6.244, 7.066], [1.91, 1.123, 5.496], [3.037, 5.492, 7.457], [6.726, 3.792, 5.037], [10.164, 8.204, 6.485], [0.958, 6.547, 10.101], [0.078, 2.441, 12.834], [5.998, 4.232, 14.53], [8.419, 1.754, 11.571], [7.624, 4.59, 7.455], [2.204, 10.383, 10.358], [4.359, 4.624, 16.514], [6.084, 2.644, 12.486], [6.757, 1.651, 15.077], [8.337, 10.475, 7.715], [10.288, 6.881, 9.026], [7.386, 8.302, 8.764], [1.972, 3.978, 9.214], [8.55, 10.063, 10.294], [5.408, 3.419, 7.319], [9.9, 5.67, 8.02], [2.688, 9.939, 11.866], [5.343, 8.422, 14.955], [10.489, 1.35, 7.303], [3.357, 1.663, 6.023], [2.77, 4.227, 10.613], [8.288, 2.269, 6.383], [1.631, 4.182, 11.774], [3.314, 5.797, 10.702], [0.84, 1.996, 15.494], [8.044, 8.488, 10.224], [9.252, 4.658, 5.533], [2.946, 2.609, 7.304], [0.332, 9.541, 5.872], [3.857, 8.925, 14.55], [2.288, 4.052, 7.632], [7.985, 3.82, 6.065], [8.599, 2.178, 9.019], [7.916, 1.052, 10.152], [4.647, 9.438, 7.104], [2.711, 9.634, 9.038], [0.233, 6.815, 5.85], [1.908, 10.267, 7.822], [6.268, 4.406, 8.308], [8.918, 1.454, 7.622], [4.84, 5.424, 5.701], [10.379, 2.486, 16.653], [10.433, 8.205, 8.099], [2.668, 8.026, 9.178], [6.652, 3.973, 9.813], [7.622, 9.087, 7.378], [9.163, 7.315, 10.16], [4.16, 0.255, 6.251], [5.475, 5.844, 8.275], [0.209, 4.048, 12.447], [4.175, 7.852, 6.857], [10.364, 5.351, 6.488], [8.543, 8.26, 6.326], [1.026, 4.237, 6.631], [2.422, 7.154, 10.517], [4.145, 0.164, 12.019], [4.233, 2.712, 5.107], [6.327, 1.176, 10.156], [5.255, 3.833, 5.722], [8.644, 6.938, 13.758], [6.831, 0.916, 23.808], [6.983, 2.653, 19.787], [6.834, 4.416, 23.818], [1.58, 0.914, 23.809], [8.79, 9.197, 16.498], [2.875, 9.656, 23.44], [0.509, 9.746, 18.214], [7.1, 5.983, 19.725], [9.601, 2.664, 22.049], [5.782, 2.73, 18.198], [9.25, 1.337, 17.064], [5.73, 4.427, 20.224], [9.272, 7.916, 23.861], [6.879, 6.162, 21.857], [4.338, 4.319, 18.45], [3.207, 2.658, 18.172], [6.876, 9.666, 21.851], [1.929, 6.179, 19.805], [2.96, 0.729, 19.627], [6.083, 7.81, 20.069], [8.716, 6.523, 18.686], [6.88, 2.672, 21.855], [9.779, 4.013, 16.455], [9.897, 4.757, 18.438], [1.628, 6.16, 21.857], [2.878, 2.66, 23.442], [6.832, 7.917, 23.81], [6.832, 9.837, 19.656], [8.217, 4.186, 19.436], [8.127, 9.662, 23.435], [4.348, 9.658, 22.049], [0.214, 0.914, 22.335], [8.128, 2.662, 23.439], [1.644, 10.49, 12.943], [8.128, 6.163, 23.442], [2.876, 6.158, 23.444], [0.213, 7.913, 22.336], [4.021, 7.91, 23.867], [4.524, 1.089, 18.25], [4.026, 4.408, 23.869], [5.917, 5.985, 18.13], [5.462, 7.91, 22.339], [6.514, 9.5, 14.94], [4.35, 6.16, 22.056], [5.811, 5.679, 15.869], [1.579, 7.91, 23.812], [0.216, 4.413, 22.339], [0.52, 7.914, 20.172], [1.873, 9.497, 19.741], [9.272, 0.91, 23.86], [9.599, 9.664, 22.043], [2.756, 8.638, 17.704], [4.02, 0.905, 23.862], [1.63, 2.67, 21.856], [8.183, 1.083, 19.749], [0.443, 0.908, 20.197], [2.908, 4.306, 20.025], [4.539, 7.687, 18.509], [5.467, 4.412, 22.343], [0.402, 4.46, 20.178], [1.849, 2.563, 19.695], [6.764, 0.258, 17.557], [4.352, 2.663, 22.055], [1.626, 9.661, 21.853], [9.276, 4.411, 23.863], [5.462, 0.91, 22.337], [5.112, 7.725, 16.429], [9.906, 8.022, 17.904], [1.583, 4.413, 23.817], [1.102, 9.73, 15.489], [9.6, 6.163, 22.053], [5.661, 1.032, 20.204], [9.374, 5.841, 15.046], [9.241, 0.619, 14.06], [0.669, 0.601, 14.312], [8.606, 9.186, 19.069], [7.122, 7.113, 12.81], [6.887, 5.407, 12.124], [7.514, 3.899, 11.479], [0.053, 4.915, 13.788], [2.794, 9.487, 16.048], [0.49, 2.818, 18.166], [0.692, 6.246, 18.217], [8.194, 3.154, 13.585], [5.01, 9.621, 18.694], [2.633, 8.249, 11.743], [3.342, 6.104, 18.382], [7.724, 0.101, 16.014], [9.654, 0.417, 18.846], [3.68, 0.519, 16.489], [5.787, 7.086, 14.122], [4.9, 1.64, 11.266], [3.16, 7.927, 20.104], [9.375, 4.305, 11.464], [3.905, 3.11, 10.805]]}, "run_times": ["melt and quench of 2 cells with the learned potential PET-MAD, 64 runs (168 atoms): 3,096 to 5,842 s each on 4 vCPUs (AMD EPYC, Intel Xeon).", "r²SCAN relaxation, 127 runs (168 atoms): 116 to 860 s each on 16 vCPUs (AMD EPYC, Intel Xeon).", "HSE06 single point, 4 runs (168 atoms): 423 to 811 s each on 16 vCPUs (AMD EPYC, Intel Xeon)."]}